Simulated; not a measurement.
{"formula": "Tb6IrBr10", "space_group": "P-1", "property": "dielectric response", "method": {"name": "PBEsol perturbation theory, at 0 K", "program": "our DFT code", "known_error": "In our tests of PBEsol on magnetic insulators, nearly all with a U, the electronic permittivity was typically 17% above the measured one (17 crystals, whose mean errors ran from 5 to 40%), and the static one typically 15% off, mostly too high, and at worst by about 43% (19, many measured at room temperature)."}, "notes": ["The values leave out spin–orbit coupling.", "The remaining notes are on the crystal's structure and ground state.", "Tb is calculated as trivalent, with its 4f electrons held in the core, so their moment and levels are left out. Its PAW file is pslibrary's, regenerated with an added f projector that was set by agreement with VASP.", "The ground state's values with spin–orbit coupling are our DFT code's without it, plus the changes that VASP finds in r²SCAN, since our DFT code can't add it with our PAW files that hold 4f electrons in the core.", "r²SCAN+rVV10 can choose the wrong magnetic order, or give one to a crystal that really has none."], "caution": "The crystal's structure or ground state is in some doubt; see the notes after the results.", "values": {"static_permittivity": null, "electronic_permittivity": null, "ionic_permittivity": null, "refractive_index": null, "principal_refractive_indices": null, "birefringence": null, "reflectance_below_the_gap": null, "electronic_polarisability_Å3_per_formula_unit": null, "static_permittivity_tensor": null, "electronic_permittivity_tensor": null, "born_charges_e": null, "infrared_active_frequencies_cm-1": null, "permittivity_that_each_adds": null, "other_optical_frequencies_cm-1": null, "highest_polar_longitudinal_frequency_cm-1": null}, "structure": {"cell": {"a": 7.26, "b": 9.02, "c": 9.124, "alpha": 108.94, "beta": 97.29, "gamma": 106.22}, "sites": [["Tb", "2i", 0.0259, 0.7, 0.9069], ["Tb", "2i", 0.1251, 0.0439, 0.7456], ["Tb", "2i", 0.3753, 0.144, 0.1849], ["Ir", "1a", 0, 0, 0], ["Br", "2i", 0.0902, 0.3714, 0.8217], ["Br", "2i", 0.1968, 0.7292, 0.6386], ["Br", "2i", 0.2676, 0.088, 0.4637], ["Br", "2i", 0.3681, 0.4695, 0.2784], ["Br", "2i", 0.4483, 0.8172, 0.0871]], "relaxed_in": "r²SCAN+rVV10", "starting_structure": "a calculated one from the Materials Project"}, "ground_state": {"method": "r²SCAN+rVV10", "program": "our DFT code", "energy_above_hull_meV_per_atom": 0, "magnetic_order_without_4f_moments": "ferromagnetic", "kind_of_order_is_decided_in_this_method": false}, "notes_on_the_results": {"notes": ["No permittivity is given. In r²SCAN+rVV10 the gap is under 0.3 eV, so the crystal was relaxed again in PBEsol. These results are for that crystal, and the structure that is given is the one from which it began. The new cell is 0.5% larger. In PBEsol the crystal has no gap, so it screens a steady field completely.", "The remaining notes are on the crystal's structure and ground state.", "The magnetic order is undecided, since a rougher run with opposed spins, which are slight within the atomic spheres, ended near or below parallel spins and wasn't followed up.", "The ground state's band edges weren't searched for again with spin–orbit coupling, so its gap with that may be too wide.", "In r²SCAN+rVV10, a gap as narrow as this crystal's is often half the real one, or less."]}, "run_times": {"this_property": ["Our DFT code, PBEsol single point, 2 runs (17 atoms, spin-polarised): 40 s (36 k-points) and 63 s (180 k-points) on 16 vCPUs (Intel Xeon).", "Our DFT code, PBEsol relaxation (17 atoms, 80 k-points, spin-polarised, 8 steps): 2.5 min on 16 vCPUs (AMD EPYC).", "Our DFT code, PBEsol single point with band energies, 3 runs (17 atoms, 180 k-points, spin-polarised): from 63 s (bands at 15 k-points) to 2.0 min (bands at 244 k-points) on 16 vCPUs, summing to 5.0 min.", "Together these used 2.4 vCPU-hours."]}}